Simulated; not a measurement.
{"formula": "Al7BN8", "space_group": "Cm", "property": "a dopant's or impurity's charge states, levels and formation energy", "of": {"defect": "interstitial Ru"}, "series": ["Guests between the atoms in Al7BN8 (Cm)", "Ru between the atoms in different crystals"], "results": {"r²SCAN": {"method": {"name": "r²SCAN supercell at one k-point, searched from several starting structures in PBEsol, with more supplied afterwards, corrected for its size, and set against HSE06's band edges, with the energies of the states that are stable or nearly so from a larger supercell of 240 atoms", "program": "VASP 6.6.1 for the supercells and the alignment of the band edges, and our DFT code for the host's permittivities, gap in HSE06 and competing phases, with our own scripts for the search, the relaxations and the size correction", "known_error": "As it's run here, against 10 measured levels of interstitials (all in Si or Ge), this method was 0.08 eV off on average, or 7% of the gap (18% at worst), where guessing mid-gap is 27% off. Any that it didn't find in the gap (2) count as at its edge. That passed our mark. As it's run here, against 33 measured levels of 4d and 5d metals on a site (21 in Si or Ge), this method was 0.18 eV off on average, or 14% of the gap (35% at worst), and mostly too high, where guessing mid-gap is 26% off. Any that it didn't find in the gap (5) count as at its edge. That passed our mark. The tests of the method as it's run here weren't blind: the calculation, and our rules for which values count, were refined after results on those cases had been seen, though nothing was fitted to them. Formation energies were checked only for 8 interstitial 3d metals in Si, and were 0.43 eV (16%) from measured ones on average, and mostly too low.", "formation_energies": "They are VASP's, all lowered by 0.13 eV, which is our DFT code's difference from it on single points at a charge of 0, each with its own elements. That is because VASP's PAW files here are lighter."}, "values": {"host_band_gap_in_HSE06_eV": 5.08, "stable_charges": [4, 3, 2, 0, -1, -2], "further_charges_may_be_stable": true, "transition_levels": [{"charges": "+4/+3", "above_valence_band_eV": 0.84, "below_conduction_band_eV": 4.25}, {"charges": "+3/+2", "above_valence_band_eV": 1.97, "below_conduction_band_eV": 3.11}, {"charges": "+2/0", "above_valence_band_eV": 2.15, "below_conduction_band_eV": 2.93}, {"charges": "0/-1", "above_valence_band_eV": 3.54, "below_conduction_band_eV": 1.55}, {"charges": "-1/-2", "above_valence_band_eV": 4.63, "below_conduction_band_eV": 0.46}], "formation_energy_with_fermi_level_at_valence_band_top_eV": {"+5": -2.16, "+4": -2.33, "+3": -1.49, "+2": 0.48, "+1": 2.65, "0": 4.79, "-1": 8.32, "-2": 12.96}, "formation_energy_with_fermi_level_in_mid_gap_eV": 4.79, "growth_for_these_energies": {"favours_the_defect": "most", "chemical_potentials_from_elements_at_0_K_eV": {"Ru": 0.0}, "in_equilibrium_with": ["elemental Ru"]}, "unpaired_electrons": {"+4": 0, "+3": 1, "+2": 0, "0": 0, "-1": 1, "-2": 0}, "capture_of_a_carrier": {"charge_before": 2, "captures": "electron", "zero_phonon_line_eV": 2.92, "relaxation_energy_eV": 2.22, "mean_phonon_energy_meV": null, "huang_rhys_factor": null, "classical_barrier_to_nonradiative_capture_eV": null, "emission_peak_if_radiative_eV": null, "emission_width_at_300_K_eV": null}}, "bader_charges": {"method": "Bader's partition of r²SCAN's density in our DFT code, on VASP's structures and spins, in units of e. They are usually much smaller than formal charges.", "by_the_cell's_charge": {"+4": {"guest": 1.34, "nearest_neighbours": [{"element": "N", "count": 4, "mean_charge": -2.04, "in_the_perfect_crystal": -2.41}]}, "+3": {"guest": 1.12, "nearest_neighbours": [{"element": "N", "count": 4, "mean_charge": -2.16, "in_the_perfect_crystal": -2.41}]}, "+2": {"guest": 0.49, "nearest_neighbours": [{"element": "Al", "count": 4, "mean_charge": 2.5, "in_the_perfect_crystal": 2.5}, {"element": "N", "count": 6, "mean_charge": -2.29, "in_the_perfect_crystal": -2.47}]}, "0": {"guest": -0.2, "nearest_neighbours": [{"element": "Al", "count": 2, "mean_charge": 2.51, "in_the_perfect_crystal": 2.5}, {"element": "B", "count": 1, "mean_charge": 1.8, "in_the_perfect_crystal": 2.16}, {"element": "N", "count": 2, "mean_charge": -2.26, "in_the_perfect_crystal": -2.39}]}, "−1": {"guest": -0.53, "nearest_neighbours": [{"element": "Al", "count": 4, "mean_charge": 2.5, "in_the_perfect_crystal": 2.5}, {"element": "B", "count": 1, "mean_charge": 1.59, "in_the_perfect_crystal": 2.16}, {"element": "N", "count": 2, "mean_charge": -2.28, "in_the_perfect_crystal": -2.39}]}, "−2": {"guest": -0.96, "nearest_neighbours": [{"element": "Al", "count": 3, "mean_charge": 2.48, "in_the_perfect_crystal": 2.5}, {"element": "B", "count": 1, "mean_charge": 1.4, "in_the_perfect_crystal": 2.16}, {"element": "N", "count": 2, "mean_charge": -2.29, "in_the_perfect_crystal": -2.4}]}}}, "second_code": {"method": "Our DFT code repeated the stable states in r²SCAN as single points on VASP's structures and spins, with its own PAW files and its own energies of the elements. It then searched each for a lower electronic state, with the spin free and the atoms held. The structures, the band edges, any change in a larger supercell and any hydrogen-like estimate are taken from the first calculation, so those aren't checked.", "levels_above_valence_band": {"(+4/+3)": {"VASP_eV": 0.84, "dft_eV": 0.83, "difference_as_percent_of_the_gap": -0.1}, "(+3/+2)": {"VASP_eV": 1.97, "dft_eV": 2.0, "difference_as_percent_of_the_gap": 0.7}, "(+2/0)": {"VASP_eV": 2.15, "dft_eV": 2.12, "difference_as_percent_of_the_gap": -0.6}, "(0/−1)": {"VASP_eV": 3.54, "dft_eV": 3.5, "difference_as_percent_of_the_gap": -0.6}, "(−1/−2)": {"VASP_eV": 4.63, "dft_eV": 4.62, "difference_as_percent_of_the_gap": -0.2}}, "formation_energy_from_the_elements_in_mid_gap": {"VASP_eV": 4.92, "dft_eV": 4.79, "difference_as_percent": -2.7}, "search_by_charge": {"+4": "It found no state more than 0.05 eV lower.", "+3": "It found no state more than 0.05 eV lower.", "+2": "It found no state more than 0.05 eV lower.", "0": "It found no state more than 0.05 eV lower.", "−1": "It found no state more than 0.05 eV lower.", "−2": "It found no state more than 0.05 eV lower."}}, "g0w0": {"method": "Our DFT code ran G₀W₀ from r²SCAN, without spin–orbit coupling, on the host's own cell, with a k-mesh of 3×3×3, and on the defect's closed shells, with the supercell's 96 sites and one k-point. A closed shell's quasiparticle gives the level with the atoms held, and our own code corrects that for the cell's size, taking its charge as a point. VASP's energy of the relaxation that follows is added where an electron leaves, and subtracted where one arrives. A level that takes several electrons at once is the mean of its steps. These levels weren't converged in the cell's size or checked against measurements, and a d or f level can depend strongly on the functional from which G₀W₀ starts.", "host's_gap_eV": 5.84, "levels": {"(+4/+3)": {"r²SCAN's_level_as_percent_of_HSE06's_gap": 17, "G₀W₀'s_level_above_its_valence_band_eV": 1.0, "as_percent_of_its_gap": 17, "steps": [{"from_charge": 4, "to_charge": 3, "G₀W₀'s_level_with_the_atoms_held_eV": 1.67, "r²SCAN's_relaxation_energy_eV": 0.74, "change_in_a_larger_supercell_eV": 0.08}]}, "(+3/+2)": {"r²SCAN's_level_as_percent_of_HSE06's_gap": 39, "G₀W₀'s_level_above_its_valence_band_eV": 2.13, "as_percent_of_its_gap": 37, "steps": [{"from_charge": 2, "to_charge": 3, "G₀W₀'s_level_with_the_atoms_held_eV": 0.69, "r²SCAN's_relaxation_energy_eV": 1.61, "change_in_a_larger_supercell_eV": -0.16, "doubt": "The guest has a host atom's site at a charge of +3 but not at +2, so this relaxation energy includes that rearrangement."}]}, "(+2/0)": {"r²SCAN's_level_as_percent_of_HSE06's_gap": 42, "G₀W₀'s_level_above_its_valence_band_eV": 2.42, "as_percent_of_its_gap": 41, "steps": [{"from_charge": 2, "to_charge": 1, "G₀W₀'s_level_with_the_atoms_held_eV": 4.74, "r²SCAN's_relaxation_energy_eV": 2.22, "change_in_a_larger_supercell_eV": -0.09}, {"from_charge": 0, "to_charge": 1, "G₀W₀'s_level_with_the_atoms_held_eV": 1.68, "r²SCAN's_relaxation_energy_eV": 0.72, "change_in_a_larger_supercell_eV": 0.01}]}, "(0/−1)": {"r²SCAN's_level_as_percent_of_HSE06's_gap": 70, "G₀W₀'s_level_above_its_valence_band_eV": 3.81, "as_percent_of_its_gap": 65, "steps": [{"from_charge": 0, "to_charge": -1, "G₀W₀'s_level_with_the_atoms_held_eV": 4.69, "r²SCAN's_relaxation_energy_eV": 0.89, "change_in_a_larger_supercell_eV": 0.01}]}, "(−1/−2)": {"r²SCAN's_level_as_percent_of_HSE06's_gap": 91, "G₀W₀'s_level_above_its_valence_band_eV": 4.93, "as_percent_of_its_gap": 84, "steps": [{"from_charge": -2, "to_charge": -1, "G₀W₀'s_level_with_the_atoms_held_eV": 3.68, "r²SCAN's_relaxation_energy_eV": 1.22, "change_in_a_larger_supercell_eV": 0.03}]}}}}, "HSE06": {"method": {"name": "HSE06 supercell at one k-point, with the atoms relaxed from where r²SCAN left them after a search in PBEsol, and also from where the other hybrid did, and from the structures that were supplied afterwards, and corrected for its size, with r²SCAN's changes of energy in a larger supercell of 240 atoms", "program": "Our DFT code, after the semilocal runs in VASP 6.6.1, with our own scripts for the search, the relaxations and the size correction", "known_error": "As it's run here, against 9 measured levels of interstitials (all in Si or Ge), this method was 0.13 eV off on average, or 12% of the gap (28% at worst), where guessing mid-gap is 26% off. Any that it didn't find in the gap (2) count as at its edge. That missed our pass mark, since it lacked over a fifth of the levels. It gave no value for 1 more. As it's run here, against 33 measured levels of 4d and 5d metals on a site (21 in Si or Ge), this method was 0.12 eV off on average, or 10% of the gap (32% at worst), and mostly too high, where guessing mid-gap is 26% off. Any that it didn't find in the gap (6) count as at its edge. That passed our mark. The tests of the method as it's run here weren't blind: the calculation, and our rules for which values count, were refined after results on those cases had been seen, though nothing was fitted to them."}, "values": {"host_band_gap_eV": 5.04, "stable_charges": [4, 3, 2, 0, -1, -2], "transition_levels": [{"charges": "+4/+3", "above_valence_band_eV": 0.65, "below_conduction_band_eV": 4.39}, {"charges": "+3/+2", "above_valence_band_eV": 1.66, "below_conduction_band_eV": 3.39}, {"charges": "+2/0", "above_valence_band_eV": 2.14, "below_conduction_band_eV": 2.91}, {"charges": "0/-1", "above_valence_band_eV": 3.47, "below_conduction_band_eV": 1.57}, {"charges": "-1/-2", "above_valence_band_eV": 4.57, "below_conduction_band_eV": 0.48}]}}, "DD-RSH-CAM": {"method": {"name": "DD-RSH-CAM supercell at one k-point, with the atoms relaxed from where r²SCAN left them after a search in PBEsol, and also from where the other hybrid did, and from the structures that were supplied afterwards, and corrected for its size, with r²SCAN's changes of energy in a larger supercell of 240 atoms", "program": "Our DFT code, after the semilocal runs in VASP 6.6.1, with our own scripts for the search, the relaxations and the size correction", "known_error": "As it's run here, against 9 measured levels of interstitials (all in Si or Ge), this method was 0.23 eV off on average, or 20% of the gap (54% at worst), and mostly too high, where guessing mid-gap is 26% off. Any that it didn't find in the gap (2) count as at its edge. That missed our pass mark, since it lacked over a fifth of the levels. It gave no value for 1 more. As it's run here, against 31 measured levels of 4d and 5d metals on a site (21 in Si or Ge), this method was 0.17 eV off on average, or 13% of the gap (32% at worst), and mostly too high, where guessing mid-gap is 25% off. Any that it didn't find in the gap (6) count as at its edge. That passed our mark. It gave no value for 2 more. The tests of the method as it's run here weren't blind: the calculation, and our rules for which values count, were refined after results on those cases had been seen, though nothing was fitted to them."}, "values": {"host_band_gap_eV": 5.89, "stable_charges": [4, 3, 2, 0, -1, -2], "transition_levels": [{"charges": "+4/+3", "above_valence_band_eV": 0.98, "below_conduction_band_eV": 4.92}, {"charges": "+3/+2", "above_valence_band_eV": 2.47, "below_conduction_band_eV": 3.42}, {"charges": "+2/0", "above_valence_band_eV": 2.8, "below_conduction_band_eV": 3.1}, {"charges": "0/-1", "above_valence_band_eV": 4.06, "below_conduction_band_eV": 1.83}, {"charges": "-1/-2", "above_valence_band_eV": 5.36, "below_conduction_band_eV": 0.54}]}}}, "agreement": "The functionals r²SCAN, HSE06 and DD-RSH-CAM agree that this defect can turn positive (a donor level) or negative (an acceptor level), and that it is stable at a charge of +4, +3, +2, 0, −1 and −2. A level counts here however deep it is, and needn't dope the crystal. Further charges may be stable in r²SCAN. Of the levels that can be compared, (+3/+2) differs most: r²SCAN, HSE06 and DD-RSH-CAM put it 39%, 33% and 42% of the way up their gaps, and differ by 9% of the gap. These results aren't independent: they share the structures that were supplied, the hybrids otherwise start from r²SCAN's structures and spins, or from each other's, and try no other charge, and r²SCAN takes HSE06's band edges.", "formation_energy_from_the_elements_in_mid_gap": {"about": "The guest comes from its element at 0 K, and any atom that it replaces returns to its own, so no compound limits their chemical potentials. The Fermi level is in the middle of HSE06's gap, and each method has its own lowest charge there. The elements have r²SCAN's structures and magnetic orders in each method, but for weak moments and moves worth under 0.05 eV, and any change that r²SCAN found in a larger supercell is added in each. Unless it's noted otherwise, the r²SCAN and rev-vdW-DF2 values are VASP's, shifted by our DFT code's difference from it on single points in r²SCAN. The HSE06 value comes from the same code and supercells as its levels, with no dispersion forces. The rev-vdW-DF2 value comes from single points in VASP on r²SCAN's structures and spins, at each charge within 0.5 eV of the lowest in r²SCAN. HSE06's and rev-vdW-DF2's formation energies haven't been checked against measurements. HSE06's value rests on elemental Ru, and a hybrid is poorly suited to a metal with partly filled d bands.", "r²SCAN": {"program": "VASP, shifted towards our DFT code", "charge": 0, "energy_eV": 4.79}, "HSE06": {"program": "our DFT code", "charge": 0, "energy_eV": 4.18, "by_charge_with_fermi_level_at_valence_band_top_eV": {"+4": -2.41, "+3": -1.75, "+2": -0.09, "0": 4.18, "−1": 7.66, "−2": 12.22}}, "rev-vdW-DF2": {"program": "VASP, shifted towards our DFT code", "charge": 0, "energy_eV": 5.01}, "agreement": {"on_the_sign": "they agree", "spread_eV": 0.83, "spread_as_percent_of_the_mean_size": 18}}, "explaining_quantities": {"about": "These are for the first supercell, and the charges that came out stable, except those whose energy is only an estimate. Each functional relaxes from the last one's structure, and stops once it's predicted to gain under 8 meV more (16 in r²SCAN, after its first step), so distances may be a few hundredths of an Å off its own minimum, or still the last one's. One k-point can split bonds that should be equal, by as much as 6% for a soft centre in a narrow gap, and so a splitting of that size doesn't show a real distortion. A guest's move off its site may be false too. Orbitals are Kohn–Sham ones at the supercell's one k-point, which misses the band edges, and count from that functional's own valence-band top with no correction for the cell's charge, so they aren't transition levels. The nearest atoms needn't all be bonded.", "host_band_edges_on_r²SCAN's_structure_with_the_mean_potentials_aligned": {"r²SCAN": {"valence_band_top_eV": 0.0, "conduction_band_bottom_eV": 4.35}, "HSE06": {"valence_band_top_eV": -0.65, "conduction_band_bottom_eV": 4.43}}, "host_static_permittivity_in_r²SCAN_principal_values": [8.9, 9.5, 9.6], "r²SCAN": {"moments_and_shares": "within VASP's atomic spheres", "by_charge": {"+4": {"nearest_atoms_Å": {"N": [1.95, 1.95, 2.01, 2.07]}, "largest_move_of_a_host_atom_Å": 3.55, "the_cell's_moment_μB": 0, "highest_filled_orbital": {"eV": 0.66, "percent_on_the_guest": 68}, "lowest_empty_orbital": {"eV": 1.6, "percent_on_the_guest": 70}}, "+3": {"nearest_atoms_Å": {"N": [2.02, 2.02, 2.09, 2.18]}, "largest_move_of_a_host_atom_Å": 3.61, "the_cell's_moment_μB": 1, "moment_on_the_guest_μB": 0.79, "highest_filled_orbital": {"eV": 1.22, "percent_on_the_guest": 76}, "lowest_empty_orbital": {"eV": 2.26, "percent_on_the_guest": 72}}, "+2": {"nearest_atoms_Å": {"N": [2.11, 2.15, 2.16, 2.17, 2.23, 2.3], "Al": [2.29, 2.31, 2.45, 2.54]}, "largest_move_of_a_host_atom_Å": 1.02, "the_cell's_moment_μB": 0, "highest_filled_orbital": {"eV": 1.34, "percent_on_the_guest": 74}, "lowest_empty_orbital": {"eV": 3.9, "percent_on_the_guest": 66}}, "0": {"nearest_atoms_Å": {"B": [1.81], "N": [2.13, 2.13, 2.35]}, "largest_move_of_a_host_atom_Å": 0.83, "the_cell's_moment_μB": 0, "highest_filled_orbital": {"eV": 1.48, "percent_on_the_guest": 77}, "lowest_empty_orbital": {"eV": 3.17, "percent_on_the_guest": 73}}, "-1": {"nearest_atoms_Å": {"B": [1.84], "N": [2.17, 2.17], "Al": [2.49]}, "largest_move_of_a_host_atom_Å": 0.91, "the_cell's_moment_μB": 1, "moment_on_the_guest_μB": 0.76, "highest_filled_orbital": {"eV": 2.32, "percent_on_the_guest": 70}, "lowest_empty_orbital": {"eV": 3.9, "percent_on_the_guest": 78}}, "-2": {"nearest_atoms_Å": {"B": [1.86], "N": [2.18, 2.19], "Al": [2.32]}, "largest_move_of_a_host_atom_Å": 1.25, "the_cell's_moment_μB": 0, "highest_filled_orbital": {"eV": 2.66, "percent_on_the_guest": 73}, "lowest_empty_orbital": {"eV": 5.03, "percent_on_the_guest": 34}}}}, "HSE06": {"moments_and_shares": "Hirshfeld's and Voronoi's, in our DFT code", "by_charge": {"+4": {"nearest_atoms_Å": {"N": [1.93, 1.93, 1.99, 2.05]}, "largest_move_of_a_host_atom_Å": 3.53, "the_cell's_moment_μB": 0, "highest_filled_orbital": {"eV": 0.39, "percent_on_the_guest": 46}, "lowest_empty_orbital": {"eV": 2.72, "percent_on_the_guest": 54}}, "+3": {"nearest_atoms_Å": {"N": [2.0, 2.0, 2.07, 2.18]}, "largest_move_of_a_host_atom_Å": 3.61, "the_cell's_moment_μB": 1, "moment_on_the_guest_μB": 0.77, "highest_filled_orbital": {"eV": 0.99, "percent_on_the_guest": 52}, "lowest_empty_orbital": {"eV": 3.27, "percent_on_the_guest": 52}}, "+2": {"nearest_atoms_Å": {"N": [2.1, 2.13, 2.15, 2.15, 2.21, 2.27], "Al": [2.28, 2.3, 2.46, 2.54]}, "largest_move_of_a_host_atom_Å": 1.02, "the_cell's_moment_μB": 0, "highest_filled_orbital": {"eV": 1.12, "percent_on_the_guest": 55}, "lowest_empty_orbital": {"eV": 5.04, "percent_on_the_guest": 37}}, "0": {"nearest_atoms_Å": {"B": [1.81], "N": [2.12, 2.12, 2.34]}, "largest_move_of_a_host_atom_Å": 0.83, "the_cell's_moment_μB": 0, "highest_filled_orbital": {"eV": 1.34, "percent_on_the_guest": 59}, "lowest_empty_orbital": {"eV": 4.31, "percent_on_the_guest": 54}}, "-1": {"nearest_atoms_Å": {"B": [1.83], "N": [2.16, 2.16], "Al": [2.49]}, "largest_move_of_a_host_atom_Å": 0.91, "the_cell's_moment_μB": 1, "moment_on_the_guest_μB": 0.72, "highest_filled_orbital": {"eV": 2.42, "percent_on_the_guest": 51}, "lowest_empty_orbital": {"eV": 5.04, "percent_on_the_guest": 54}}, "-2": {"nearest_atoms_Å": {"B": [1.86], "N": [2.17, 2.18], "Al": [2.34]}, "largest_move_of_a_host_atom_Å": 1.24, "the_cell's_moment_μB": 0, "highest_filled_orbital": {"eV": 2.77, "percent_on_the_guest": 53}, "lowest_empty_orbital": {"eV": 5.78, "percent_on_the_guest": 9}}}}, "DD-RSH-CAM": {"moments_and_shares": "Hirshfeld's and Voronoi's, in our DFT code", "by_charge": {"+4": {"nearest_atoms_Å": {"N": [1.92, 1.93, 2.0, 2.03]}, "largest_move_of_a_host_atom_Å": 3.52, "the_cell's_moment_μB": 0, "highest_filled_orbital": {"eV": 0.13, "percent_on_the_guest": 38}, "lowest_empty_orbital": {"eV": 3.78, "percent_on_the_guest": 54}}, "+3": {"nearest_atoms_Å": {"N": [2.0, 2.0, 2.06, 2.2]}, "largest_move_of_a_host_atom_Å": 3.61, "the_cell's_moment_μB": 1, "moment_on_the_guest_μB": 0.82, "highest_filled_orbital": {"eV": 0.64, "percent_on_the_guest": 50}, "lowest_empty_orbital": {"eV": 4.31, "percent_on_the_guest": 52}}, "+2": {"nearest_atoms_Å": {"N": [2.1, 2.13, 2.15, 2.15, 2.21, 2.26], "Al": [2.27, 2.29, 2.47, 2.55]}, "largest_move_of_a_host_atom_Å": 1.03, "the_cell's_moment_μB": 0, "highest_filled_orbital": {"eV": 0.91, "percent_on_the_guest": 52}, "lowest_empty_orbital": {"eV": 6.17, "percent_on_the_guest": 28}}, "0": {"nearest_atoms_Å": {"B": [1.8], "N": [2.12, 2.12, 2.33]}, "largest_move_of_a_host_atom_Å": 0.83, "the_cell's_moment_μB": 0, "highest_filled_orbital": {"eV": 1.21, "percent_on_the_guest": 53}, "lowest_empty_orbital": {"eV": 5.48, "percent_on_the_guest": 53}}, "-1": {"nearest_atoms_Å": {"B": [1.83], "N": [2.16, 2.16], "Al": [2.48]}, "largest_move_of_a_host_atom_Å": 0.91, "the_cell's_moment_μB": 1, "moment_on_the_guest_μB": 0.78, "highest_filled_orbital": {"eV": 2.46, "percent_on_the_guest": 50}, "lowest_empty_orbital": {"eV": 6.3, "percent_on_the_guest": 48}}, "-2": {"nearest_atoms_Å": {"B": [1.85], "N": [2.16, 2.19], "Al": [2.32]}, "largest_move_of_a_host_atom_Å": 1.24, "the_cell's_moment_μB": 0, "highest_filled_orbital": {"eV": 2.96, "percent_on_the_guest": 52}, "lowest_empty_orbital": {"eV": 6.72, "percent_on_the_guest": 7}}}}}, "structure": {"host": {"relaxed_in": "r²SCAN", "relaxed_by": "our DFT code", "cell": {"a": 9.766, "b": 6.092, "c": 7.183, "beta": 132.7}, "sites": [["Al", "2a", 0, 0, 0], ["Al", "2a", 0.0951, 0, 0.6771], ["Al", "2a", 0.5158, 0, 0.004], ["Al", "4b", 0.2637, 0.2519, 0.5113], ["Al", "4b", 0.3422, 0.2447, 0.1726], ["B", "2a", 0.5887, 0, 0.6741], ["N", "2a", 0.3234, 0, 0.0039], ["N", "2a", 0.4203, 0, 0.671], ["N", "2a", 0.7938, 0, 0.9766], ["N", "2a", 0.9055, 0, 0.6749], ["N", "4b", 0.0727, 0.2707, 0.5221], ["N", "4b", 0.1504, 0.2458, 0.1743]], "starting_structure": "an ordered model of a disordered alloy, made by putting other elements into a structure from the Materials Project or the Crystallography Open Database and relaxing it with the learned potential PET-OMat"}, "defect_in_r²SCAN": {"supercell_vectors_Å": [[9.766, 0.0, 0.005], [4.883, -9.137, 0.003], [-0.018, 0.0, -10.558]], "the_16_nearest_atoms_from_the_guest_by_charge_Å": {"+4": [["N", 0.39, 1.67, -0.92], ["N", 0.38, -1.67, -0.92], ["N", 0.31, 0.0, 1.99], ["N", -2.07, 0.0, 0.03], ["N", 2.64, 0.0, -0.02], ["Al", 2.32, 0.0, 1.77], ["Al", 2.29, -1.61, -0.9], ["Al", 2.29, 1.6, -0.9], ["Al", -0.32, 1.56, -2.7], ["Al", -0.32, -1.56, -2.7], ["Al", -0.4, 1.76, 2.63], ["Al", -0.4, -1.76, 2.63], ["Al", -0.3, 3.18, 0.03], ["Al", -0.3, -3.18, 0.03], ["Al", -2.7, 0.0, 1.79], ["Al", -2.75, 1.55, -0.84]], "+3": [["N", 0.41, 1.75, -0.91], ["N", 0.41, -1.75, -0.91], ["N", -2.09, 0.0, 0.08], ["N", 0.36, 0.0, 2.15], ["N", 2.65, 0.0, 0.04], ["Al", 2.28, 1.61, -0.85], ["Al", 2.28, -1.61, -0.84], ["Al", 2.29, 0.0, 1.83], ["Al", -0.3, 1.56, -2.62], ["Al", -0.3, -1.56, -2.62], ["Al", -0.27, 3.17, 0.09], ["Al", -0.27, -3.18, 0.08], ["Al", -0.34, 1.72, 2.69], ["Al", -0.34, -1.73, 2.69], ["Al", -2.73, 1.54, -0.77], ["Al", -2.73, -1.55, -0.77]], "+2": [["N", -1.44, -1.26, 0.89], ["N", 1.36, 0.19, 1.65], ["N", -0.94, 1.85, 0.61], ["N", -1.06, 0.11, -1.88], ["N", 1.35, -1.43, -1.04], ["Al", 0.94, 1.92, 0.83], ["N", 1.32, 1.6, -1.01], ["Al", 0.93, 0.1, -2.11], ["Al", 1.75, -1.5, 0.82], ["Al", -1.85, -1.41, -1.02], ["Al", -1.74, 1.71, -1.08], ["B", -2.01, -0.25, 1.86], ["Al", 0.62, 0.1, 3.33], ["N", -1.3, 0.05, 3.22], ["Al", 0.63, -2.93, -1.91], ["Al", 3.24, 0.36, 1.66]], "0": [["B", -0.87, 0.0, 1.59], ["N", 0.16, -2.09, -0.34], ["N", 0.17, 2.1, -0.34], ["N", 2.22, 0.0, 0.77], ["N", -2.32, 0.0, 0.97], ["Al", 1.94, -1.68, -0.12], ["Al", 1.94, 1.68, -0.12], ["Al", -0.61, 1.63, -1.93], ["Al", -0.61, -1.62, -1.93], ["N", 0.04, 0.0, -2.68], ["N", -0.22, 0.0, 2.9], ["Al", 1.68, 0.0, 2.6], ["Al", 1.94, 0.0, -2.7], ["Al", -0.61, -3.19, 0.85], ["Al", -0.6, 3.19, 0.84], ["Al", -3.04, -1.54, 0.01]], "-1": [["B", -0.9, 0.0, 1.6], ["N", 0.2, 2.14, -0.24], ["N", 0.19, -2.14, -0.25], ["Al", -0.62, 1.61, -1.79], ["Al", -0.62, -1.61, -1.8], ["Al", 1.94, -1.62, 0.04], ["Al", 1.94, 1.62, 0.04], ["N", 2.36, 0.0, 0.98], ["N", 0.06, 0.0, -2.59], ["N", -2.42, 0.0, 1.17], ["N", -0.23, 0.0, 2.94], ["Al", 1.95, 0.0, -2.55], ["Al", 1.7, 0.0, 2.72], ["N", -2.5, -1.51, -1.64], ["N", -2.5, 1.51, -1.64], ["Al", -0.59, 3.18, 0.97]], "-2": [["B", -0.76, -1.39, -0.98], ["N", 0.28, -0.74, 2.03], ["N", 0.22, 1.12, -1.87], ["Al", 1.95, -0.74, 1.02], ["Al", -0.57, 0.9, 2.1], ["N", 0.17, 2.3, 1.0], ["Al", -0.5, 2.38, -0.77], ["N", -2.31, -0.97, -0.95], ["Al", 2.01, 0.73, -1.62], ["N", 2.64, -0.84, -0.81], ["Al", -2.72, -0.78, 0.92], ["N", -0.02, -2.46, -1.78], ["Al", -0.45, -2.38, 1.96], ["Al", 2.06, 2.2, 0.95], ["N", -2.45, 0.8, 1.92], ["N", -2.33, 2.24, -0.79]]}}}, "notes": {"on all the methods": ["Charges from +6 to −2 were calculated, in a supercell of 96 atoms whose images lie 9.8 Å apart. There, at one mean-value k-point, away from Γ, VASP relaxed 235 defect structures with PBEsol, and then, with r²SCAN, the best at each charge that the defect held. A relaxation stops, often at its first step in the second functional, once it is predicted to gain under 4 meV more in the first or 8 meV in the second (16 after its first step), and that gain is counted. One that runs out of steps may have up to 50 meV left. The size correction (after Kumagai and Oba) uses a static permittivity of 8.9 to 9.6 by axis. Of the structures in PBEsol, 96 began from random places, at charges of +5, +4, +3, +2, +1, 0, −1 and −2, and three of these came to no usable end. Where PBEsol left other forms near the best there, the lowest few were relaxed in r²SCAN too. Last, seven in PBEsol began from the best structure of a nearby charge. That stage, with its finds carried to nearby charges, lowered the first supercell's own state by 0.20 eV at +3 and 0.21 eV at +2. Since the first supercell's size can decide between close structures, one more of them, at a charge of −2, was relaxed in r²SCAN in a larger one too. No clearly lower state came of that. After all that, three more structures were supplied, since other runs of ours suggested a lower state or a further stable charge. At +5, +4 and +3 there were three that we had reached by relaxations, at this charge or others, from a structure that our searches by DFT had found for another guest in this crystal. Each was relaxed in r²SCAN in the first supercell and, if it was sound there, in the larger one, which decides. That lowered r²SCAN's own state by 1.52 eV at +5, 1.65 eV at +4 and 0.88 eV at +3. Each form that we had reached so was also tried in PBEsol at any nearby charge where it seemed promising, and only the best were supplied.", "But for what was supplied, only its likeliest places and some random ones were calculated, so a lower one may have been missed.", "A guest that takes a host atom's site, and leaves that atom between the others, can count as this defect too, but the search often misses such forms. The values aren't compared with those of the two as separate defects, which may cost less.", "At a charge of +4 and +3 it has in effect taken one B's site in the first supercell, so the atom without a site is the host's.", "Only the nearest neighbours are listed, so longer bonds may be left out.", "Every value leaves out spin–orbit coupling, which in r²SCAN hardly changes the host's gap.", "The host was relaxed with its symmetry kept. On a coarser k-mesh that both codes took, VASP's gap with the supercell's PAW files differs from our DFT code's in HSE06 by −0.005 eV (−0.1%), and in DD-RSH-CAM by −0.019 eV (−0.3%).", "DD-RSH-CAM's share of exact exchange comes from the electronic permittivity in r²SCAN, and wasn't made self-consistent. Fitted to the screening in the random-phase approximation on r²SCAN's bands, its inverse range is 1.45 Å⁻¹.", "The search can still miss a lower structure. In 91 settled defects of a random sample, twelve further random starting structures at each charge that they held lowered the least energy at some Fermi level by over 0.1 eV in 11, in r²SCAN's first supercell. The median of those falls was 0.4 eV (17% of the gap), and the largest 1.9 eV. Counting unstable charges too, 27 of 424 states fell by over 0.1 eV. This record's values include no such further random structures.", "At a charge of +3 and +2, the stage with random starts replaced the search's earlier state, for a gain of under 0.5 eV. That earlier state didn't go on to any larger supercell or hybrid, where it could be the lower. ", "To scale any error here, 0.1 eV is 2% of this crystal's gap in HSE06. The tests and other runs of ours that the methods' notes cite mostly used earlier builds of the programs."], "on r²SCAN": ["Aligned by the mean electrostatic potential, HSE06's valence-band top lies 0.65 eV below r²SCAN's, and its conduction-band bottom 0.08 eV above r²SCAN's, whose gap is 4.35 eV with the supercell's settings. Unless it is said below, a deep level stays put while those edges move, so its depth changes by that edge's shift.", "With r²SCAN, VASP also relaxed the states that are stable or nearly so in a larger supercell, of 240 atoms whose images lie 14.4 Å apart, and corrected them likewise. That changed their energies by −0.17 eV at +5, −0.03 eV at +4, +0.05 eV at +3, −0.11 eV at +2, −0.20 eV at +1, −0.19 eV at 0, −0.19 eV at −1 and −0.16 eV at −2. The results include those changes, while the structures and the relaxation that follows a capture are the first cell's. Any other charge takes the change of the nearest one that was repeated. Counting from the valence-band top, the first cell alone gave (+4/+3) at 0.76 eV; (+3/+2) at 2.13 eV; (+2/0) at 2.19 eV; (0/−1) at 3.53 eV; (−1/−2) at 4.60 eV. A still larger cell might move (+3/+2) and the formation energy by up to as much again, either way.", "The level (+2/0) takes more than one electron at once, but there the charge +1 lies 0.02 eV higher, so near that a negative U isn't shown.", "At a charge of +2, it has 6 N at 2.11 to 2.30 Å and 4 Al at 2.29 to 2.54 Å, and one Al atom has moved 1.0 Å away from it. At a charge of +3, with one unpaired electron and 85% of the atoms' spin on one Ru, it has 4 N at 2.02 to 2.18 Å, and one B atom has moved 3.6 Å away from it. At a charge of +4, it has 4 N at 1.95 to 2.07 Å, and one B atom has moved 3.5 Å away from it. At a charge of 0, it has 1 B at 1.81 Å, 2 N at 2.13 Å and 2 Al at 2.57 Å, and 2 N atoms have moved 0.8 Å away from it. At a charge of −1, with one unpaired electron and 77% of the atoms' spin on one Ru, it has 1 B at 1.84 Å, 2 N at 2.17 Å and 4 Al at 2.49 to 2.53 Å, and 2 N atoms have moved 0.9 Å away from it.", "At a charge of +2 the defect can capture an electron from the conduction-band bottom, which frees 2.92 eV. The atoms then move, by 15.7 amu^½ Å in mass-weighted distance, and give 2.22 eV to phonons, so the emission peaks at 0.70 eV. Of that relaxation, 0.13 eV is the correction for the cell's size, mostly for the ions' polarisation beyond it. The motion and its forces are only those within the cell. Any error in HSE06's gap passes into these energies. So this capture's relaxation probably includes a step from one well to another, which one pair of parabolas doesn't describe, and no phonon energy, Huang–Rhys factor, barrier or width is given. This capture is at the level (+2/+1), 2.17 eV above the valence-band top and 2.92 eV below the conduction-band bottom. That isn't among the levels above, since the state at a charge of +1 misses being stable by 0.02 eV where it comes nearest. In that state, with one unpaired electron and 77% of the atoms' spin on one Ru, it has 1 B at 1.82 Å and 2 N at 2.03 Å, and one B atom has moved 0.8 Å away from it. This isn't the light of a transition within Ru's own d or f shells, which wasn't calculated. By these energies so much of what the capture frees goes to phonons that it would hardly give light, so its peak is only for information. The electron is taken from its band's edge, though by this method it first traps itself in this crystal, by perhaps 0.32 eV, which would lower the zero-phonon line by as much. In our tests of an earlier version of this method in GaN, emission peaks were 0.15 to 0.9 eV too low, or 4 to 26% of its gap.", "Where Ru has a partly filled d or f shell, its levels are less sure, since r²SCAN misplaces such a shell.", "With the Fermi level less than 0.58 eV above the valence-band top its energy is below zero, so it would form until it had pushed the Fermi level back.", "The size correction reaches 5.4 eV in the first supercell, so the energy at a charge of +5, +4 and +3 is less sure. By this method, the last electron at a charge of −2 is bound hardly more deeply, if at all, than one that traps itself in the perfect crystal, which gains perhaps 0.32 eV with its self-interaction avoided. So it may belong or pass to the host, and that charge may not be stable. Its structure at a charge of −2 isn't described here, and may differ by bonds that are broken or made. HSE06 often makes so wide a gap too narrow, by a few tenths of an eV or, in the widest, by over 2 eV, so levels may lie further from one edge or both than is given, and one just inside the true gap may be missed. The edges' error also passes into the formation energies of charged states, and of those with a shallow or localised carrier.", "The chemical potentials rest on energies at 0 K in r²SCAN, by our DFT code, of the elements, the host and any competing phases, each relaxed within its symmetry and searched for lower magnetic states in small cells. Those phases were picked from lists of known and predicted crystals by earlier calculations and learned potentials' estimates, so one may have been missed. Unmeasured cells that seem to be only the host with a little of the guest weren't counted."], "on HSE06": ["Our DFT code then relaxed the perfect cell and twelve of the defect's structures in HSE06, on the same lattice. The perfect cell's atoms moved by up to 0.01 Å, which gained 0.01 eV, and the defect's structures were given the same moves beforehand. The valence-band top and the gap of 5.04 eV are HSE06's by our DFT code for the crystal's own cell, whose atoms were relaxed likewise, but on a k-mesh and with its symmetry kept. That narrowed the gap by 0.04 eV.", "At each structure's end our DFT code searched for a lower electronic state, with the net spin free. The atoms were held in that search, so it can miss a state that is lower only once they have moved. For the states that count it found none more than 0.03 eV lower.", "At a charge of +4 the defect was also relaxed from the structure and spin that it has in DD-RSH-CAM, which gave a lower state than it had until then. Last, this hybrid relaxed the defect straight from each supplied structure. At +5, +4 and +3 that gave the state that counts, whose gain on relaxing is from there.", "With r²SCAN, VASP also relaxed the states that are stable or nearly so in a larger supercell, of 240 atoms whose images lie 14.4 Å apart, and corrected them likewise. That changed their energies by −0.17 eV at +5, −0.03 eV at +4, +0.05 eV at +3, −0.11 eV at +2, −0.20 eV at +1, −0.19 eV at 0, −0.19 eV at −1 and −0.16 eV at −2. HSE06 wasn't run in that cell, and its energies at those charges are given the same changes. A still larger cell might move a level by up to as much again, either way. Any other charge takes the change of the nearest one that was repeated.", "As the Fermi level rises through the gap, the defect's charge goes from +4 to +3, then +2, then 0, then −1, then −2. (+4/+3) lies 0.65 eV above the valence-band top and 4.39 eV below the conduction-band bottom. (+3/+2) lies 1.66 eV above the valence-band top and 3.39 eV below the conduction-band bottom. (+2/0) lies 2.14 eV above the valence-band top and 2.91 eV below the conduction-band bottom. It takes more than one electron at once (negative U), and there the charge +1 lies 0.14 eV higher. (0/−1) lies 3.47 eV above the valence-band top and 1.57 eV below the conduction-band bottom. (−1/−2) lies 4.57 eV above the valence-band top and 0.48 eV below the conduction-band bottom.", "Counting from the valence-band top, the study from r²SCAN's energies, in HSE06's gap of 5.08 eV on r²SCAN's structure, has (+4/+3) at 0.84 eV; (+3/+2) at 1.97 eV; (+2/0) at 2.15 eV; (0/−1) at 3.54 eV; (−1/−2) at 4.63 eV.", "At a charge of +2, it has 6 N at 2.10 to 2.27 Å and 4 Al at 2.28 to 2.54 Å, and one Al atom has moved 1.0 Å away from it. At a charge of +3, with one unpaired electron and 76% of the atoms' spin on one Ru, it has 4 N at 2.00 to 2.18 Å, and one B atom has moved 3.6 Å away from it. At a charge of +4, it has 4 N at 1.93 to 2.05 Å, and one B atom has moved 3.5 Å away from it. At a charge of 0, it has 1 B at 1.81 Å and 2 N at 2.12 Å, and 2 N atoms have moved 0.8 Å away from it. At a charge of −1, with one unpaired electron and 69% of the atoms' spin on one Ru, it has 1 B at 1.83 Å, 2 N at 2.16 Å and 4 Al at 2.49 to 2.54 Å, and 2 N atoms have moved 0.9 Å away from it.", "The defect's own relaxation in HSE06 gained 0.04 eV at +5, 0.03 eV at +4, 0.02 eV at +3, 0.02 eV at +2, 0.02 eV at +1, 0.02 eV at 0, 0.01 eV at −1 and 0.02 eV at −2.", "The following capture's numbers are only for information, and aren't settled, since one of its two states isn't counted as stable. At a charge of +2 the defect can capture an electron from the conduction-band bottom, which frees 2.76 eV. The atoms then move, by 15.8 amu^½ Å in mass-weighted distance, and give 2.16 eV to phonons, so the emission peaks at 0.61 eV. Of that relaxation, 0.13 eV is the correction for the cell's size, mostly for the ions' polarisation beyond it. The motion and its forces are only those within the cell. Any error in HSE06's gap passes into these energies. So this capture's relaxation probably includes a step from one well to another, which one pair of parabolas doesn't describe, and no phonon energy, Huang–Rhys factor, barrier or width is given. This capture is at the level (+2/+1), 2.28 eV above the valence-band top and 2.76 eV below the conduction-band bottom. That isn't among the levels above, since the state at a charge of +1 misses being stable by 0.14 eV where it comes nearest. In that state, with one unpaired electron and 71% of the atoms' spin on one Ru, it has 1 B at 1.82 Å and 2 N at 2.02 Å, and one B atom has moved 0.8 Å away from it.", "Where Ru has a partly filled d or f shell, its levels are less sure, since its starting structures and spins come mostly from semilocal functionals, and a hybrid too can misplace such a shell.", "In the study in r²SCAN, the last electron at a charge of −2 is bound hardly more deeply, if at all, than one that traps itself in the perfect crystal, which gains perhaps 0.32 eV with its self-interaction avoided. So it may belong or pass to the host, and that charge may not be stable. HSE06 often makes so wide a gap too narrow, by a few tenths of an eV or, in the widest, by over 2 eV, so levels may lie further from one edge or both than is given, and one just inside the true gap may be missed."], "on DD-RSH-CAM": ["Our DFT code then relaxed the perfect cell and twelve of the defect's structures in DD-RSH-CAM, on the same lattice. The perfect cell's atoms hardly moved. The valence-band top and the gap of 5.89 eV are DD-RSH-CAM's by our DFT code for the crystal's own cell, whose atoms were relaxed likewise, but on a k-mesh and with its symmetry kept. That hardly changed the gap. DD-RSH-CAM's share of exact exchange falls from 100% at short range to 23% at long range, which is the inverse of the crystal's electronic permittivity, and is half way between at 0.3 Å.", "At each structure's end our DFT code searched for a lower electronic state, with the net spin free. The atoms were held in that search, so it can miss a state that is lower only once they have moved. For the states that count it found none more than 0.03 eV lower.", "At a charge of +4 the defect was also relaxed from the structure and spin that it has in HSE06, which gave no clearly lower state that it holds tightly. Last, this hybrid relaxed the defect straight from each supplied structure. At +5, +4 and +3 that gave the state that counts, whose gain on relaxing is from there.", "With r²SCAN, VASP also relaxed the states that are stable or nearly so in a larger supercell, of 240 atoms whose images lie 14.4 Å apart, and corrected them likewise. That changed their energies by −0.17 eV at +5, −0.03 eV at +4, +0.05 eV at +3, −0.11 eV at +2, −0.20 eV at +1, −0.19 eV at 0, −0.19 eV at −1 and −0.16 eV at −2. DD-RSH-CAM wasn't run in that cell, and its energies at those charges are given the same changes. A still larger cell might move a level by up to as much again, either way. Any other charge takes the change of the nearest one that was repeated.", "As the Fermi level rises through the gap, the defect's charge goes from +4 to +3, then +2, then 0, then −1, then −2. (+4/+3) lies 0.98 eV above the valence-band top and 4.92 eV below the conduction-band bottom. (+3/+2) lies 2.47 eV above the valence-band top and 3.42 eV below the conduction-band bottom. (+2/0) lies 2.80 eV above the valence-band top and 3.10 eV below the conduction-band bottom. It takes more than one electron at once (negative U), and there the charge +1 lies 0.22 eV higher. (0/−1) lies 4.06 eV above the valence-band top and 1.83 eV below the conduction-band bottom. (−1/−2) lies 5.36 eV above the valence-band top and 0.54 eV below the conduction-band bottom.", "Counting from the valence-band top, the study from r²SCAN's energies, in HSE06's gap of 5.1 eV, has (+4/+3) at 0.84 eV; (+3/+2) at 1.97 eV; (+2/0) at 2.15 eV; (0/−1) at 3.54 eV; (−1/−2) at 4.63 eV. That puts (+4/+3) 4.25 eV, (+3/+2) 3.11 eV, (+2/0) 2.93 eV, (0/−1) 1.55 eV and (−1/−2) 0.46 eV below HSE06's conduction-band bottom.", "At a charge of +2, it has 6 N at 2.10 to 2.26 Å and 4 Al at 2.27 to 2.55 Å, and one Al atom has moved 1.0 Å away from it. At a charge of +3, with one unpaired electron and 80% of the atoms' spin on one Ru, it has 4 N at 2.00 to 2.20 Å, and one B atom has moved 3.6 Å away from it. At a charge of +4, it has 4 N at 1.92 to 2.03 Å, and one B atom has moved 3.5 Å away from it. At a charge of 0, it has 1 B at 1.80 Å and 2 N at 2.12 Å, and 2 N atoms have moved 0.8 Å away from it. At a charge of −1, with one unpaired electron and 70% of the atoms' spin on one Ru, it has 1 B at 1.83 Å, 2 N at 2.16 Å and 4 Al at 2.48 to 2.54 Å, and 2 N atoms have moved 0.9 Å away from it.", "The defect's own relaxation in DD-RSH-CAM gained 0.08 eV at +5, 0.06 eV at +4, 0.04 eV at +3, 0.04 eV at +2, 0.04 eV at +1, 0.02 eV at 0, 0.02 eV at −1 and 0.03 eV at −2.", "The following capture's numbers are only for information, and aren't settled, since one of its two states isn't counted as stable. At a charge of +1 the defect can capture a hole from the valence-band top, which frees 3.01 eV. The atoms then move, by 15.7 amu^½ Å in mass-weighted distance, and give 2.98 eV to phonons, so the emission peaks at 0.03 eV. Of that relaxation, 0.45 eV is the correction for the cell's size, mostly for the ions' polarisation beyond it. The motion and its forces are only those within the cell. Any error in DD-RSH-CAM's gap passes into these energies. So this capture's relaxation probably includes a step from one well to another, which one pair of parabolas doesn't describe, and no phonon energy, Huang–Rhys factor, barrier or width is given. This capture is at the level (+2/+1), 3.01 eV above the valence-band top and 2.88 eV below the conduction-band bottom. That isn't among the levels above, since the state at a charge of +1 misses being stable by 0.22 eV where it comes nearest. In that state, with one unpaired electron and 75% of the atoms' spin on one Ru, it has 1 B at 1.83 Å, 3 N at 2.02 to 2.21 Å and 2 Al at 2.59 Å, and one B atom has moved 0.8 Å away from it.", "Where Ru has a partly filled d or f shell, its levels are less sure, since its starting structures and spins come mostly from semilocal functionals, and a hybrid too can misplace such a shell.", "In the study in r²SCAN, the last electron at a charge of −2 is bound hardly more deeply, if at all, than one that traps itself in the perfect crystal, which gains perhaps 0.32 eV with its self-interaction avoided. So it may belong or pass to the host, and that charge may not be stable."]}, "run_times": ["HSE06 single point, with a search for lower states, in our DFT code, 2 runs (96 to 97 atoms): 156 to 615 s each on 8 vCPUs (AMD EPYC, Intel Xeon).", "HSE06 relaxation, with a search for lower states, in our DFT code, 10 runs (96 to 97 atoms): 151 to 1,727 s each on 8 vCPUs (AMD EPYC, Intel Xeon).", "HSE06 band edges of the host in our DFT code (16 atoms): 18 s on 16 vCPUs (AMD EPYC).", "HSE06 relaxation of the host's own cell in our DFT code (16 atoms): 50 s on 8 vCPUs (AMD EPYC).", "HSE06 band edges of the host in our DFT code (16 atoms): 128 s on 8 vCPUs (Intel Xeon).", "DD-RSH-CAM single point, with a search for lower states, in our DFT code, 2 runs (96 to 97 atoms): 243 to 763 s each on 8 vCPUs (AMD EPYC, Intel Xeon).", "DD-RSH-CAM relaxation, with a search for lower states, in our DFT code, 12 runs (96 to 97 atoms): 151 to 5,397 s each on 8 vCPUs (AMD EPYC, Intel Xeon).", "DD-RSH-CAM band edges of the host in our DFT code (16 atoms): 27 s on 16 vCPUs (AMD EPYC).", "DD-RSH-CAM relaxation of the host's own cell in our DFT code (16 atoms): 93 s on 8 vCPUs (AMD EPYC).", "DD-RSH-CAM band edges of the host in our DFT code (16 atoms): 83 s on 8 vCPUs (AMD EPYC).", "HSE06 relaxation, with a search for lower states, in our DFT code, 3 runs (97 atoms): 22 to 32 s each on one H100.", "DD-RSH-CAM relaxation, with a search for lower states, in our DFT code, 3 runs (97 atoms): 41 to 48 s each on one H100.", "HSE06 single point of a reference in our DFT code (2 atoms): 31 s on 8 vCPUs (AMD EPYC).", "r²SCAN single point, with a search for lower states, in our DFT code, 7 runs (96 to 97 atoms): 30 to 198 s each on 8 vCPUs (AMD EPYC, AMD EPYC 9755, Intel Xeon).", "r²SCAN single point of a reference in our DFT code (2 atoms): 7 s on 8 vCPUs (AMD EPYC).", "G₀W₀ of the host in our DFT code (16 atoms): 20 s on 16 vCPUs (AMD EPYC).", "G₀W₀ of a doped supercell in our DFT code, 4 runs (97 atoms): 57 to 77 s each on 16 vCPUs (AMD EPYC, AMD EPYC 9755)."]}